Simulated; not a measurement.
{"formula": "La3BeAlS7", "space_group": "P6_3", "property": "point defect", "of": {"defect": "N on S's site", "site": ["S", "6c", 0.0785, 0.2153, 0.5527]}, "method": {"name": "r²SCAN supercell at one k-point, searched from several starting structures in PBEsol, corrected for its size, and set against HSE06's band edges", "program": "VASP 6.6.1, with our DFT code for the band edges and the permittivity, and pydefect 0.10.1 for the correction", "known_error": "Twenty-four acceptors' levels were 0.26 eV from measured ones on average, and mostly too deep; formation energies were 0.5 eV off for Schottky and Frenkel pairs, nearly all in halides, and a like calculation of neutral oxygen vacancies was 0.8 eV off."}, "notes": ["Charges from +1 to −1 were calculated, in a supercell of 48 atoms whose images lie 10.2 Å apart. There, at one mean-value k-point, away from Γ, VASP relaxed twelve defect structures with PBEsol, and then, with r²SCAN, the best at each charge that the defect held. A relaxation stops, often at its first step in the second functional, once it is predicted to gain under 4 meV more in the first or 8 meV in the second, and that gain is counted. One that runs out of steps may have up to 50 meV left. The size correction (after Kumagai and Oba) uses a static permittivity of 16.6 to 19.7 by axis. Of three sites it is on the one that is lowest at a charge of −1, by 0.06 and 0.12 eV in PBEsol. Its other charges were started only there, and on another site its levels may differ.", "The remaining notes are on the crystal's structure and ground state.", "The gap in r²SCAN is typically 20 to 30% too narrow, by our tests."], "caution": "Some of these results are doubtful; see the notes after them.", "values": {"host_band_gap_eV": 3.01, "stable_charges": [1, -1], "transition_levels": [{"charges": "+1/-1", "above_valence_band_eV": 0.95, "below_conduction_band_eV": 2.06}], "formation_energy_with_fermi_level_at_valence_band_top_eV": {"+1": 1.75, "-1": 3.64}, "formation_energy_with_fermi_level_in_mid_gap_eV": 2.14, "growth_for_these_energies": {"favours_the_defect": "most", "chemical_potentials_from_elements_at_0_K_eV": {"N": -1.03, "S": -0.82}, "in_equilibrium_with": ["the phases into which the crystal would decompose, in its place", "N₂ gas at 1000 K and 1 bar", "solid La₂S₃ from the Materials Project", "solid La₉Al₅S₂₁ from the Materials Project", "solid AlN from the Materials Project"]}}, "structure": {"cell": {"a": 10.198, "c": 5.989}, "sites": [["La", "6c", 0.1411, 0.3916, 0], ["Be", "2b", "1/3", "2/3", 0.4126], ["Al", "2a", 0, 0, 0.2956], ["S", "2b", "1/3", "2/3", 0.7633], ["S", "6c", 0.0785, 0.2153, 0.5527], ["S", "6c", 0.1125, 0.5925, 0.2845]], "relaxed_in": "r²SCAN", "starting_structure": "a calculated one from the Materials Project"}, "ground_state": {"method": "r²SCAN", "program": "our DFT code", "energy_above_hull_meV_per_atom": 66, "magnetic_order": "none"}, "notes_on_the_results": {"notes": ["Aligned by the mean electrostatic potential, HSE06's valence-band top lies 0.34 eV below r²SCAN's, and its conduction-band bottom 0.14 eV above r²SCAN's, whose gap is 2.53 eV with the supercell's settings. Unless it is said below, a deep level stays put while those edges move, so its depth changes by that edge's shift.", "The level (+1/−1) takes more than one electron at once (negative U), and there the charge 0 lies 0.33 eV higher with its hole self-trapped (and its self-interaction taken out).", "At a charge of −1, it has 2 Al at 1.88 to 1.91 Å and 2 La at 2.66 to 2.70 Å, where S had 2 Al at 2.41 to 2.46 Å and 3 La at 3.05 to 3.11 Å (of which 1 La is now 3.33 Å away), and lies 0.5 Å off the site. At a charge of +1, it has 1 S at 1.82 Å, 2 Al at 1.89 Å and 1 La at 2.53 Å, where S had 2 Al at 2.41 to 2.46 Å and 3 La at 3.05 to 3.11 Å (of which 2 La are now 4.24 to 4.39 Å away), and lies 1.7 Å off the site.", "These energies put the crystal 65 meV per atom above its competing phases of other formulas, so it is taken as level with them, which narrows the chemical potentials' range or fixes them.", "The following capture's numbers are only for information, and aren't settled, since one of its two states is never stable. At a charge of 0 the defect can capture an electron from the conduction-band bottom, which frees 2.39 eV. The atoms then move, by 8.1 amu^½ Å in mass-weighted distance, and give 0.99 eV to phonons, so the emission peaks at 1.39 eV. Of that relaxation, 0.23 eV is the correction for the cell's size, mostly for the ions' polarisation beyond it. The motion and its forces are only those within the cell. By the forces that set off that motion, the phonons' mean energy is 34 meV, and so the Huang–Rhys factor is 30. That makes the band 0.43 eV wide at half its height in the cold, and 0.57 eV at 300 K. The two states' parabolas cross 0.49 eV up, which is the classical barrier to capture without light. Any error in HSE06's gap passes into these energies. This capture is at the level (0/−1), 0.62 eV above the valence-band top and 2.39 eV below the conduction-band bottom. That isn't among the levels above, since the state at a charge of 0 misses being stable by 0.33 eV where it comes nearest. In that state the hole traps itself. 53% of its orbital is on one N, with 26% on one S nearby. The N's 2 bonds to Al, of 1.88 to 1.91 Å, change by between −0.03 and +0.02 Å, and its 3 bonds to La, of 2.66 to 3.33 Å, change by between −0.10 and +0.89 Å. The N moves 0.45 Å relative to those neighbours.", "Much of the conduction-band bottom lies on La, whose 4f levels r²SCAN misplaces, so the defect's levels are less sure than usual.", "With the Fermi level at the valence-band top, the formation energy is 3.02 eV at a charge of 0. By these runs that charge is never stable.", "N₂ is taken as no richer than at 1000 K and 1 bar, and all else is at 0 K. No growth is in equilibrium with so unstable a crystal. Its own atoms' chemical potentials are on average 0.07 eV higher than those that are used, and one element's may be many times that, which would shift the formation energies, but not the levels.", "Only the nearest neighbours are listed, so longer bonds may be left out. HSE06 often makes so wide a gap too narrow, by a few tenths of an eV or, in the widest, by over 2 eV, so levels may lie further from one edge or both than is given, and one just inside the true gap may be missed. The edges' error also passes into the formation energies of charged states, and of those with a shallow or localised carrier.", "The remaining notes are on the crystal's structure and ground state.", "The crystal lies 66 meV per atom above another structure of this formula, one from the Materials Project in space group P6_3 too but with its atoms arranged differently."]}, "run_times": {"this_property": ["Our DFT code, r²SCAN single point (24 atoms, 36 k-points): 31 s on 4 vCPUs (Intel Xeon).", "Our DFT code, HSE06 single point with band energies (24 atoms, 36 k-points, bands at 2 k-points): 1.7 min on 32 vCPUs (AMD EPYC).", "Our DFT code, r²SCAN single point with band energies (24 atoms, 45 k-points, bands at 4 k-points): 39 s on 4 vCPUs (Intel Xeon).", "Our DFT code, r²SCAN DFPT Γ-point phonons, permittivity and Born charges with their ground state (24 atoms, 45 k-points, further k-points of its own for the field's response): 2.8 min on 16 vCPUs (Intel Xeon).", "pydefect, finite-size charge corrections, 18 runs: 2 to 3 s each on 4 vCPUs (AMD EPYC), summing to 37 s.", "Its runs, timed or not, include those on the perfect crystal, and any on an element, but not those behind its hull of competing phases."]}}